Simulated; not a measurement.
{"formula": "Ag5InCl12", "space_group": "P-1", "property": "electric field gradients and quadrupole couplings", "method": {"name": "r²SCAN+rVV10", "program": "dft", "known_error": "In our tests on 74 crystals, none a known magnet or with a U, 83 quadrupole couplings lay typically 10% from the measured ones, but small ones can be far off, and in four salts with nearly degenerate d orbitals Fe's Mössbauer splittings were mostly 1.6 to 3 times too large."}, "notes": ["The gradients are for atoms at rest. Vzz is the tensor's principal value of largest size. A coupling is the size of eQVzz/h, for the isotope's tabulated quadrupole moment Q (Stone, IAEA, INDC(NDS)-0833, 2021). A site's number counts its element's sites in the structure's order.", "Spin–orbit coupling is left out, which can move the gradients at and beside In. In our tests it moved some heavy elements' by next to nothing, and Bi's in Bi₂Se₃ by over half.", "The gradients are those of the magnetic state, whose order, uneven filling of the orbitals or slight distortion can give a site a gradient or an asymmetry that the structure's symmetry forbids. Where it makes a site's atoms differ, the largest is given. An NQR line leaves out the hyperfine field of that order, which would split it.", "The remaining notes are on the crystal's structure and ground state.", "Without a U, the gap in r²SCAN+rVV10 of a compound with moments on an open d shell can be several times too narrow.", "r²SCAN+rVV10 can choose the wrong magnetic order, or give one to a crystal that really has none."], "caution": "The crystal's structure or ground state is in some doubt; see the notes after the results.", "values": {"sites": {"Ag1": {"Vzz_1e21_V_per_m2": -6.43, "asymmetry": 0.35}, "Ag2": {"Vzz_1e21_V_per_m2": -2.76, "asymmetry": 0.02}, "Ag3": {"Vzz_1e21_V_per_m2": -2.81, "asymmetry": 0.02}, "Ag4": {"Vzz_1e21_V_per_m2": -6.41, "asymmetry": 0.36}, "Ag5": {"Vzz_1e21_V_per_m2": -6.36, "asymmetry": 0.39}, "In": {"Vzz_1e21_V_per_m2": 7.33, "asymmetry": 0.1, "isotope": "115In", "quadrupole_coupling_size_MHz": 137, "highest_NQR_line_MHz": 22.8}, "Cl1": {"Vzz_1e21_V_per_m2": 4.75, "asymmetry": 0.25, "Vzz_axis": "along a", "isotope": "35Cl", "quadrupole_coupling_size_MHz": 9.39, "highest_NQR_line_MHz": 4.74}, "Cl2": {"Vzz_1e21_V_per_m2": -8.96, "asymmetry": 0.59, "Vzz_axis": "at 87° to its shortest bond (to In)", "isotope": "35Cl", "quadrupole_coupling_size_MHz": 17.7, "highest_NQR_line_MHz": 9.36}, "Cl3": {"Vzz_1e21_V_per_m2": -8.97, "asymmetry": 0.59, "Vzz_axis": "at 87° to its shortest bond (to In)", "isotope": "35Cl", "quadrupole_coupling_size_MHz": 17.7, "highest_NQR_line_MHz": 9.36}, "Cl4": {"Vzz_1e21_V_per_m2": -12.8, "asymmetry": 0.17, "Vzz_axis": "at 89° to its shortest bond (to Ag)", "isotope": "35Cl", "quadrupole_coupling_size_MHz": 25.4, "highest_NQR_line_MHz": 12.7}, "Cl5": {"Vzz_1e21_V_per_m2": -12.6, "asymmetry": 0.16, "Vzz_axis": "at 89° to its shortest bond (to Ag)", "isotope": "35Cl", "quadrupole_coupling_size_MHz": 24.9, "highest_NQR_line_MHz": 12.5}, "Cl6": {"Vzz_1e21_V_per_m2": -12.7, "asymmetry": 0.18, "Vzz_axis": "at 89° to its shortest bond (to Ag)", "isotope": "35Cl", "quadrupole_coupling_size_MHz": 25.0, "highest_NQR_line_MHz": 12.6}, "Cl7": {"Vzz_1e21_V_per_m2": -12.7, "asymmetry": 0.16, "Vzz_axis": "at 89° to its shortest bond (to Ag)", "isotope": "35Cl", "quadrupole_coupling_size_MHz": 25.0, "highest_NQR_line_MHz": 12.6}, "Cl8": {"Vzz_1e21_V_per_m2": -12.7, "asymmetry": 0.18, "Vzz_axis": "at 89° to its shortest bond (to Ag)", "isotope": "35Cl", "quadrupole_coupling_size_MHz": 25.1, "highest_NQR_line_MHz": 12.6}, "Cl9": {"Vzz_1e21_V_per_m2": -12.9, "asymmetry": 0.17, "Vzz_axis": "at 89° to its shortest bond (to Ag)", "isotope": "35Cl", "quadrupole_coupling_size_MHz": 25.4, "highest_NQR_line_MHz": 12.8}, "Cl10": {"Vzz_1e21_V_per_m2": -9.03, "asymmetry": 0.57, "Vzz_axis": "at 87° to its shortest bond (to In)", "isotope": "35Cl", "quadrupole_coupling_size_MHz": 17.8, "highest_NQR_line_MHz": 9.4}, "Cl11": {"Vzz_1e21_V_per_m2": -8.99, "asymmetry": 0.59, "Vzz_axis": "at 87° to its shortest bond (to In)", "isotope": "35Cl", "quadrupole_coupling_size_MHz": 17.8, "highest_NQR_line_MHz": 9.37}, "Cl12": {"Vzz_1e21_V_per_m2": 4.78, "asymmetry": 0.21, "Vzz_axis": "along a", "isotope": "35Cl", "quadrupole_coupling_size_MHz": 9.43, "highest_NQR_line_MHz": 4.75}}}, "structure": {"cell": {"a": 6.938, "b": 10.884, "c": 12.191, "alpha": 107.31, "beta": 99.04, "gamma": 90.01}, "sites": [["Ag", "2i", 0.2491, 0.0836, 0.4996], ["Ag", "2i", 0.2495, 0.0845, 0.0002], ["Ag", "2i", 0.2493, 0.4156, 0.0003], ["Ag", "2i", 0.2504, 0.4161, 0.4998], ["Ag", "2i", 0.2497, 0.7499, 0.4998], ["In", "2i", 0.2507, 0.7498, 0.9994], ["Cl", "2i", 0.0368, 0.2106, 0.8815], ["Cl", "2i", 0.0765, 0.8699, 0.8715], ["Cl", "2i", 0.0766, 0.5443, 0.8715], ["Cl", "2i", 0.1635, 0.6249, 0.6253], ["Cl", "2i", 0.1636, 0.2918, 0.6269], ["Cl", "2i", 0.1639, 0.9597, 0.6269], ["Cl", "2i", 0.3363, 0.208, 0.3727], ["Cl", "2i", 0.336, 0.5402, 0.3727], ["Cl", "2i", 0.3368, 0.875, 0.3744], ["Cl", "2i", 0.424, 0.6298, 0.1277], ["Cl", "2i", 0.4242, 0.9552, 0.1277], ["Cl", "2i", 0.4618, 0.2899, 0.1197]], "relaxed_in": "r²SCAN+rVV10", "starting_structure": "a calculated one from the Alexandria database"}, "ground_state": {"method": "r²SCAN+rVV10", "program": "dft", "energy_above_hull_meV_per_atom": 21, "magnetic_order": "ferromagnetic", "kind_of_order_is_decided_in_this_method": false}, "notes_on_the_results": {"notes": ["By Löwdin's projections, Cl4's p orbital along the axis of Vzz holds 1.95 electrons, and the two across it 1.74 each on average; Cl8's p orbital along the axis of Vzz holds 1.95 electrons, and the two across it 1.75 each on average; Cl9's p orbital along the axis of Vzz holds 1.95 electrons, and the two across it 1.74 each on average. These counts move charge from anions to cations, so they compare only between sites with like neighbours, and to about 0.03 electron. In our tests such counts followed large changes of a gradient, but not always those of about 10%.", "The remaining notes are on the crystal's structure and ground state.", "The crystal's relaxation began in space group C2/m with 18 atoms in the primitive cell, and didn't keep that symmetry.", "The magnetic order is undecided, since the lowest states are too close to rank with confidence."]}, "run_times": {"this_property": ["r²SCAN+rVV10 single point with electric field gradients (72 atoms, 64 k-points, spin-polarised): 25 min on 32 vCPUs (Intel Xeon).", "r²SCAN+rVV10 single point with electric field gradients (72 atoms, 36 k-points, spin-polarised): 12 min on 16 vCPUs (Intel Xeon).", "r²SCAN+rVV10 single point (72 atoms, 64 k-points, spin-polarised): 15 min on 32 vCPUs (Intel Xeon).", "Together these used 24 vCPU-hours."]}}